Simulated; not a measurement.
{"formula": "LuN", "space_group": "Fm-3m", "property": "the band gap in LAK, TASK, mTASK or HLE17, semilocal stand-ins for a hybrid", "method": {"name": "a meta-GGA made for gaps, starting from the crystal as relaxed in r²SCAN", "program": "VASP 6.6.1", "settings": {"functional": "TASK"}, "run_in": "TASK", "in_general": "Each meta-GGA is self-consistent on the ground state's structure and magnetic order, without spin–orbit coupling. In our tests against measured gaps, mean errors for s–p semiconductors and wide-gap insulators were: TASK +0.1 and −0.5 eV, mTASK +0.4 and +0.5, LAK −0.2 and −2.4, HLE17 −0.3 and −1.7, and r²SCAN −0.6 and −2.5. All were low for oxides with empty d shells, and TASK averaged −0.7 in oxides and fluorides. VASP gives the levels, and our own scripts find the band edges. Any check in GPAW calls Libxc through a wrapper of our own for LAK and HLE17, and makes some of its PAW files afresh."}, "values": {"band_gap_in_TASK_in_eV": 0.77, "excess_of_the_least_direct_gap_over_the_band_gap_in_TASK_in_eV": 0.73}, "structure": {"cell": {"a": 4.737}, "sites": [["Lu", "4a", 0, 0, 0], ["N", "4b", 0.5, 0.5, 0.5]], "relaxed_in": "r²SCAN", "starting_structure": "a measured one from the Crystallography Open Database"}, "notes_on_the_results": {"notes": ["Band gap in TASK, by VASP, on the structure that r²SCAN gave: 0.77 eV, indirect, from Γ to X. The least direct gap is 1.50 eV, at X.", "Band gap in r²SCAN itself, by our DFT code in the ground state: 0.20 eV, indirect, from Γ to X."]}, "run_times": {"this_calculation": ["VASP, TASK ground state and band-edge search (2 atoms, 9×9×9 k-mesh): 40 s on 16 vCPUs (AMD EPYC)."]}}